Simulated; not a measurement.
{"material": "amorphous SiO₂/largely crystalline HfO₂ with an oxide layer of 75% Sn and 25% W", "family": "dipole layers between amorphous silica and largely crystalline hafnia", "design": {"dopant": "Sn", "codopant": "W", "share": 25}, "added_cations_1e14_per_cm2": {"Sn": 5.44, "W": 1.81}, "method": "Learned potentials made this structure. NEP89 quenched the two films, and PET-MAD relaxed them, and then, with every mass set to 25 u, melted the middle of the stack at 5000 K, held it at 3200 K for 4.5 ps, cooled it to 1400 K in 9 ps and then to 100 K, and relaxed it. r²SCAN at 500 eV (PAW, Γ point, dipole correction) then relaxed it for up to 12 steps, towards 0.12 eV/Å. Atoms tagged 0 stayed where the potentials put them, and those tagged 2 moved as one body. The undoped stacks' and crystalline oxides' values were calculated beforehand in the DFT code, with the same PAW files. A threshold shift is the vacuum step of a blank, which is the same stack with a layer of HfO₂, less this stack's.", "check_against_measurements": "This method missed its check: for six elements, differences between mean shifts were 0.32 V off, where 0.25 was allowed and predicting no change gives 0.44. That supports a large change's direction, and not its size. The other quantities are unchecked. No measured shift was compared for Sn. No measured shift was compared for W.", "limits": "There is no silicon channel, gate metal or fixed charge, and the layer was put at the interface by hand. The potentials have no explicit long-range electrostatics. PET-MAD's energies favour large dipoles more than r²SCAN's do, so it probably exaggerates differences between layers. The slab's free faces can set its gap. The melt's height is fixed by an assumed volume for each oxide, which the added thickness mostly repeats.", "note": "This is one small glass. Its step scatters from glass to glass by 0.6 to 1.2 V, depending on the layer, so only the mean of many is a prediction. A state's shares are as the DFT code divides it among the atoms, and another division would give other shares.", "zero_of_the_shifts": "The blank only adds HfO₂ to HfO₂, which should shift nothing, yet its vacuum step lies 0.26 ± 0.05 V from that of the stack with no layer, for an unknown cause. So the zero of these shifts is unsure by about that much, and those from the blank were mostly more negative than the measured ones. This layer's mean shift is negative from the blank and positive from the stack with no layer, so the calculation doesn't show which way it moves a threshold.", "threshold_shift_of_all_cells_V": {"mean": -0.111, "standard_error": 0.076, "cells": 116, "mean_from_the_stack_with_no_layer": 0.153}, "r2SCAN": {"vacuum_step_hafnia_less_silica_eV": -1.459, "slab_gap_eV": 2.696, "highest_filled_state_shares": {"O": 0.96, "Si": 0.0, "Hf": 0.02, "Sn": 0.02, "W": 0.0}, "lowest_empty_state_shares": {"O": 0.51, "Si": 0.02, "Hf": 0.02, "Sn": 0.27, "W": 0.18}, "threshold_shift_V": -0.216, "largest_force_left_eV_per_angstrom": 0.113, "dopants": {"Sn": {"effective_coordination_number": 4.84, "oxygen_bond_angstrom": 2.025, "share_of_its_oxygens_on_Si": 0.38, "share_of_its_oxygens_on_Hf": 0.33}, "W": {"effective_coordination_number": 4.15, "oxygen_bond_angstrom": 1.804, "share_of_its_oxygens_on_Si": 0.11, "share_of_its_oxygens_on_Hf": 0.44}}, "Si_O_Si_bridges": 40, "oxygens_on_one_Si": 16, "O_O_bonds": 0}, "structure_from_the_learned_potentials": {"cell_angstrom": [10.5, 10.5, 30.0], "elements": "O O O Si O O O Si Si Si O O O O Si O O O O O O O O O O Si Si O O O Si Si O Si O O Si O O O Si Si Si O Si O O Si O O O O O O O O Si O Si O O Si Si O Si O Si Si O Si O O O Hf O O Hf O O Hf O O O Hf O O Hf Hf Hf O O Hf Hf O O O Hf Hf O O O O O O O Hf O Hf Hf Hf O O O O O O O Hf O O Hf O O Hf O Hf O O O Hf Hf O Hf O O O O O O O O Hf Hf O O O O O Sn Sn O O O Sn O Sn O O O O Sn O W O O O W Sn O O", "tags": "10011101101011011000001010011010111000100000101001110010001011000011011122122111111212222111221121222212211112121222111122112111111121211222212111111111111111111111111111", "positions_angstrom": [[9.312, 9.2, 11.949], [8.244, 7.063, 5.26], [1.873, 1.411, 7.079], [2.203, 3.394, 11.035], [1.514, 4.552, 12.014], [2.475, 6.288, 10.217], [1.326, 9.439, 7.348], [6.852, 6.094, 10.973], [10.302, 2.771, 9.651], [7.905, 9.722, 8.555], [3.364, 0.34, 14.038], [9.821, 8.393, 6.538], [7.674, 7.371, 11.5], [5.276, 3.029, 12.718], [4.308, 3.884, 6.468], [1.234, 3.504, 9.755], [5.948, 3.05, 10.096], [9.495, 9.501, 8.885], [7.973, 9.884, 5.344], [5.726, 4.216, 5.745], [7.394, 2.097, 5.612], [3.8, 10.243, 7.573], [0.058, 1.384, 10.553], [7.485, 3.846, 7.661], [7.312, 5.855, 9.411], [7.238, 3.66, 6.049], [0.405, 1.994, 6.828], [3.631, 4.537, 19.391], [7.149, 4.697, 11.741], [1.698, 5.361, 7.815], [4.75, 6.756, 12.897], [2.68, 9.256, 8.196], [3.64, 3.947, 10.595], [1.487, 0.54, 10.852], [7.638, 2.126, 12.008], [7.784, 0.582, 7.674], [1.443, 4.853, 6.284], [3.001, 4.612, 5.774], [1.36, 10.06, 12.122], [8.394, 4.509, 5.27], [8.338, 4.94, 8.519], [3.43, 1.327, 7.469], [1.965, 6.646, 8.754], [0.536, 7.417, 8.811], [7.775, 8.997, 11.492], [4.382, 4.26, 8.072], [9.215, 4.019, 9.62], [0.031, 8.687, 7.941], [7.431, 8.528, 7.517], [2.178, 10.078, 9.656], [4.661, 8.235, 13.451], [6.899, 9.769, 12.593], [0.649, 3.451, 6.192], [0.347, 5.81, 5.481], [7.267, 9.593, 10.026], [4.195, 2.248, 6.381], [9.213, 5.822, 5.796], [9.158, 5.789, 7.423], [6.482, 3.208, 11.655], [9.852, 1.128, 5.948], [2.578, 3.36, 14.164], [9.978, 0.165, 15.708], [8.248, 0.815, 6.121], [3.086, 7.684, 8.135], [8.273, 8.459, 6.101], [10.147, 2.132, 8.224], [1.924, 6.121, 11.701], [4.509, 3.295, 9.394], [3.798, 1.894, 8.941], [4.26, 2.455, 17.171], [0.777, 7.147, 12.044], [5.302, 6.514, 11.365], [9.208, 1.008, 22.464], [5.285, 9.845, 23.165], [5.315, 5.34, 17.606], [4.011, 2.702, 24.363], [5.484, 6.165, 22.852], [9.859, 5.8, 20.701], [0.328, 1.455, 16.183], [2.252, 4.391, 20.795], [3.28, 8.888, 16.191], [5.136, 6.072, 20.727], [0.247, 10.226, 20.535], [2.904, 7.728, 24.109], [6.539, 7.588, 19.135], [1.116, 4.378, 22.67], [5.378, 2.632, 22.822], [7.838, 0.965, 24.001], [0.446, 6.374, 22.652], [7.437, 0.334, 19.037], [5.826, 2.728, 20.721], [5.729, 0.803, 20.028], [2.664, 4.381, 23.972], [3.465, 9.683, 24.558], [9.055, 3.669, 22.008], [7.248, 6.909, 21.834], [0.046, 2.576, 22.929], [2.248, 0.648, 20.637], [6.083, 8.114, 23.654], [6.933, 5.953, 24.35], [3.87, 4.285, 22.327], [6.398, 4.351, 22.445], [3.561, 5.665, 15.732], [8.798, 9.486, 23.963], [1.21, 8.323, 23.2], [9.409, 3.968, 20.011], [9.738, 2.058, 19.124], [6.958, 9.101, 17.887], [3.107, 9.774, 17.936], [8.059, 7.587, 23.524], [1.368, 6.098, 17.028], [9.207, 2.635, 24.482], [5.122, 9.705, 18.608], [1.533, 2.711, 24.535], [1.634, 6.137, 24.413], [1.188, 0.719, 22.994], [5.598, 9.55, 21.125], [5.709, 4.404, 19.544], [2.805, 3.276, 17.323], [3.562, 7.462, 18.511], [10.295, 9.815, 22.401], [3.938, 7.755, 22.451], [1.922, 6.241, 21.235], [0.927, 2.524, 17.807], [6.222, 0.022, 24.74], [3.231, 5.701, 17.774], [3.819, 1.278, 19.729], [1.433, 2.47, 21.203], [1.176, 7.085, 14.627], [4.593, 7.997, 20.192], [0.319, 8.785, 13.079], [0.856, 4.112, 19.233], [7.97, 4.279, 23.848], [8.297, 2.639, 14.851], [6.501, 0.904, 22.436], [1.577, 0.805, 18.607], [9.653, 3.775, 17.178], [6.732, 2.718, 24.331], [9.363, 6.011, 23.86], [3.888, 0.906, 22.487], [4.089, 5.993, 24.372], [8.318, 7.034, 20.184], [2.763, 1.102, 24.133], [5.444, 2.719, 18.243], [9.469, 7.972, 21.921], [2.935, 9.312, 20.152], [7.589, 5.164, 15.726], [1.119, 8.831, 17.751], [9.518, 0.055, 18.972], [2.007, 5.196, 14.51], [6.217, 8.943, 16.094], [2.382, 1.827, 11.434], [3.892, 0.921, 16.878], [4.68, 9.581, 14.926], [9.478, 7.347, 16.628], [7.504, 0.904, 13.542], [7.734, 4.951, 19.46], [4.92, 3.118, 15.733], [10.453, 4.634, 14.633], [5.843, 0.869, 14.591], [5.538, 5.067, 15.652], [9.191, 0.233, 14.289], [0.644, 7.7, 16.427], [3.147, 6.199, 12.827], [0.393, 9.337, 15.212], [5.601, 5.767, 13.85], [9.014, 4.072, 15.554], [4.145, 2.11, 14.039], [8.852, 8.64, 19.1], [9.032, 10.256, 16.991]]}, "structure_after_r2SCAN": {"cell_angstrom": [10.5, 10.5, 30.0], "elements": "O O O Si O O O Si Si Si O O O O Si O O O O O O O O O O Si Si O O O Si Si O Si O O Si O O O Si Si Si O Si O O Si O O O O O O O O Si O Si O O Si Si O Si O Si Si O Si O O O Hf O O Hf O O Hf O O O Hf O O Hf Hf Hf O O Hf Hf O O O Hf Hf O O O O O O O Hf O Hf Hf Hf O O O O O O O Hf O O Hf O O Hf O Hf O O O Hf Hf O Hf O O O O O O O O Hf Hf O O O O O Sn Sn O O O Sn O Sn O O O O Sn O W O O O W Sn O O", "tags": "10011101101011011000001010011010111000100000101001110010001011000011011122122111111212222111221121222212211112121222111122112111111121211222212111111111111111111111111111", "positions_angstrom": [[9.337, 9.184, 11.831], [8.244, 7.063, 5.26], [1.873, 1.411, 7.079], [2.207, 3.39, 11.049], [1.508, 4.573, 12.014], [2.511, 6.26, 10.19], [1.326, 9.439, 7.348], [6.878, 6.062, 10.959], [10.304, 2.775, 9.65], [7.905, 9.722, 8.555], [3.413, 0.27, 13.927], [9.821, 8.393, 6.538], [7.694, 7.332, 11.509], [5.346, 2.996, 12.692], [4.308, 3.884, 6.468], [1.237, 3.508, 9.769], [5.959, 3.047, 10.06], [9.495, 9.501, 8.885], [7.973, 9.884, 5.344], [5.726, 4.216, 5.745], [7.394, 2.097, 5.612], [3.8, 10.243, 7.573], [0.062, 1.394, 10.557], [7.485, 3.846, 7.661], [7.319, 5.858, 9.397], [7.238, 3.66, 6.049], [0.405, 1.994, 6.828], [3.616, 4.378, 19.295], [7.195, 4.661, 11.714], [1.698, 5.361, 7.815], [4.776, 6.733, 12.839], [2.68, 9.256, 8.196], [3.649, 3.933, 10.606], [1.49, 0.544, 10.843], [7.673, 2.069, 11.922], [7.784, 0.582, 7.674], [1.443, 4.853, 6.284], [3.001, 4.612, 5.774], [1.358, 10.072, 12.119], [8.394, 4.509, 5.27], [8.338, 4.94, 8.519], [3.43, 1.327, 7.469], [1.965, 6.646, 8.754], [0.536, 7.417, 8.811], [7.786, 8.954, 11.455], [4.382, 4.26, 8.072], [9.216, 4.02, 9.615], [0.031, 8.687, 7.941], [7.431, 8.528, 7.517], [2.176, 10.08, 9.652], [4.685, 8.226, 13.339], [6.932, 9.716, 12.577], [0.649, 3.451, 6.192], [0.347, 5.81, 5.481], [7.245, 9.554, 10.008], [4.195, 2.248, 6.381], [9.213, 5.822, 5.796], [9.158, 5.789, 7.423], [6.528, 3.175, 11.604], [9.852, 1.128, 5.948], [2.636, 3.298, 14.012], [10.002, 0.057, 15.614], [8.248, 0.815, 6.121], [3.086, 7.684, 8.135], [8.273, 8.459, 6.101], [10.147, 2.132, 8.224], [1.948, 6.132, 11.666], [4.507, 3.294, 9.391], [3.798, 1.894, 8.941], [4.276, 2.332, 17.068], [0.808, 7.174, 11.96], [5.325, 6.466, 11.314], [9.176, 0.838, 22.35], [5.252, 9.674, 23.051], [5.3, 5.199, 17.519], [3.978, 2.532, 24.248], [5.451, 5.995, 22.738], [9.834, 5.634, 20.607], [0.344, 1.355, 16.059], [2.229, 4.227, 20.691], [3.313, 8.792, 16.081], [5.104, 5.915, 20.618], [0.223, 10.081, 20.426], [2.871, 7.557, 23.995], [6.528, 7.434, 19.033], [1.084, 4.208, 22.555], [5.345, 2.462, 22.708], [7.805, 0.795, 23.886], [0.414, 6.204, 22.538], [7.437, 0.181, 18.96], [5.769, 2.555, 20.618], [5.708, 0.635, 19.92], [2.631, 4.211, 23.858], [3.432, 9.512, 24.443], [9.024, 3.49, 21.886], [7.23, 6.719, 21.725], [0.013, 2.406, 22.815], [2.229, 0.478, 20.534], [6.051, 7.943, 23.54], [6.9, 5.782, 24.236], [3.838, 4.115, 22.213], [6.366, 4.18, 22.331], [3.569, 5.552, 15.634], [8.765, 9.316, 23.849], [1.177, 8.152, 23.085], [9.386, 3.821, 19.898], [9.723, 1.913, 19.006], [6.958, 8.95, 17.796], [3.123, 9.652, 17.829], [8.026, 7.416, 23.41], [1.37, 5.941, 16.891], [9.174, 2.465, 24.368], [5.124, 9.553, 18.499], [1.5, 2.541, 24.42], [1.602, 5.966, 24.299], [1.155, 0.549, 22.88], [5.576, 9.379, 21.013], [5.688, 4.246, 19.456], [2.812, 3.134, 17.216], [3.558, 7.303, 18.393], [10.263, 9.645, 22.287], [3.905, 7.585, 22.337], [1.896, 6.077, 21.131], [0.93, 2.381, 17.711], [6.189, -0.148, 24.626], [3.218, 5.538, 17.681], [3.79, 1.086, 19.586], [1.406, 2.303, 21.089], [1.209, 6.998, 14.517], [4.563, 7.832, 20.084], [0.303, 8.778, 13.011], [0.845, 3.973, 19.119], [7.938, 4.108, 23.734], [8.336, 2.543, 14.719], [6.468, 0.733, 22.322], [1.558, 0.657, 18.493], [9.659, 3.643, 17.061], [6.699, 2.547, 24.216], [9.33, 5.841, 23.746], [3.855, 0.735, 22.372], [4.056, 5.823, 24.257], [8.299, 6.879, 20.082], [2.731, 0.931, 24.019], [5.451, 2.573, 18.148], [9.43, 7.815, 21.798], [2.913, 9.151, 20.035], [7.597, 5.054, 15.637], [1.138, 8.666, 17.658], [9.505, -0.088, 18.864], [2.029, 5.111, 14.393], [6.248, 8.824, 15.99], [2.388, 1.823, 11.434], [3.923, 0.798, 16.758], [4.721, 9.525, 14.851], [9.495, 7.21, 16.481], [7.547, 0.864, 13.474], [7.715, 4.794, 19.356], [4.935, 3.026, 15.647], [10.468, 4.559, 14.531], [5.893, 0.804, 14.531], [5.545, 4.979, 15.564], [9.231, 0.113, 14.187], [0.667, 7.563, 16.319], [3.178, 6.174, 12.78], [0.426, 9.236, 15.148], [5.638, 5.772, 13.808], [9.033, 3.98, 15.444], [4.189, 2.03, 13.952], [8.846, 8.491, 18.984], [9.051, 10.15, 16.888]]}, "run_times": ["melt and quench of 2 cells with the learned potential PET-MAD, 64 runs (170 atoms): 2,104 to 5,144 s each on 4 vCPUs (AMD EPYC, Intel Xeon).", "r²SCAN relaxation, 128 runs (170 atoms): 124 to 938 s each on 16 vCPUs (AMD EPYC, Intel Xeon).", "HSE06 single point, 3 runs (170 atoms): 432 to 1,078 s each on 16 vCPUs (AMD EPYC, Intel Xeon)."]}